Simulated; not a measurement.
{"formula": "LiScPu2O8", "space_group": "Cmmm", "property": "altermagnetism and spin splitting", "method": {"name": "r²SCAN+U (U = 1 eV on Pu)", "program": "dft", "known_error": "Its classing of a given order agreed with a second analysis for all 137 antiferromagnets in our tests, so it is as sure as the calculated order and structure."}, "notes": ["The values leave out spin–orbit coupling.", "The remaining notes are on the crystal's structure and ground state.", "The moments on plutonium are the spins alone, without the orbital moment, which opposes the spin and is usually as large or larger. The real moments on plutonium, and their order, may be quite different, or they may vanish.", "r²SCAN+U can choose the wrong magnetic order, or give one to a crystal that really has none."], "caution": "The crystal's structure or ground state is in some doubt; see the notes after the results.", "structure": {"cell": {"a": 6.527, "b": 6.746, "c": 6.888}, "sites": [["Li", "2a", 0, 0, 0], ["Sc", "2d", 0, 0, 0.5], ["Pu", "4l", 0, 0.5, 0.2457], ["O", "4i", 0, 0.3107, 0], ["O", "4j", 0, 0.3028, 0.5], ["O", "8o", 0.2082, 0, 0.256]], "relaxed_in": "r²SCAN+U (U = 1 eV on Pu)", "starting_structure": "a calculated one from the Alexandria database"}, "values": {"is_altermagnet": false, "largest_spin_moment_within_a_sphere_μB": 2.0}, "ground_state": {"method": "r²SCAN+U", "program": "dft", "energy_above_hull_meV_per_atom": 124, "magnetic_order": "antiferromagnetic"}, "notes_on_the_results": {"notes": ["In the calculated order, spins are parallel out to 3.50 Å, and opposed in half of the Pu–Pu pairs at 4.69 Å and in half at 5.79 Å. The real crystal's pattern can be another.", "It isn't an altermagnet, since a translation takes one spin's atoms to the other's, which makes the two spins' bands the same at every k-point. None of the orders that were searched is one.", "The remaining notes are on the crystal's structure and ground state.", "An order of the f orbitals strains the crystal by up to 0.8% and shifts atoms by up to 0.05 Å, which is averaged out in the structure that is given."]}}